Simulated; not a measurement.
{"formula": "GaZrF5", "space_group": "P2_1/c", "property": "spin–orbit splittings at the band edges", "method": {"name": "r²SCAN with spin–orbit coupling", "program": "dft", "known_error": "In our tests on 11 semiconductors with no atom heavier than tellurium, r²SCAN's split-off energies were typically 5% under the measured ones (in Carrier and Wei, arXiv:cond-mat/0403409), while its gaps are usually too narrow, and its spin splittings have had only one test against measurement (Sakano et al., arXiv:1205.3005)."}, "notes": ["The bands, and so the gap, were made self-consistent with spin–orbit coupling, with no atom moved.", "The crystal has an inversion, which with time reversal keeps every level twofold, so no band's spins are split.", "Coordinates of k are in the reciprocal axes of the conventional cell.", "The remaining notes are on the crystal's structure and ground state.", "The gap of a halide in r²SCAN is typically 25 to 35% too narrow, by our tests."], "caution": "The crystal's structure or ground state is in some doubt; see the notes after the results.", "values": {"r²SCAN_gap_without_the_coupling_eV": 3.57, "r²SCAN_gap_with_the_coupling_eV": 3.57, "valence_top_at": "near k = (0.42, 0, −0.54)", "conduction_bottom_at": "Γ", "valence_spin_splitting_meV": 0, "valence_spin_splitting_coefficient_α_eV_Å": 0, "conduction_spin_splitting_meV": 0, "conduction_spin_splitting_coefficient_α_eV_Å": 0}, "structure": {"cell": {"a": 6.698, "b": 8.001, "c": 7.87, "beta": 108.39}, "sites": [["Ga", "4e", 0.0295, 0.0984, 0.3353], ["Zr", "4e", 0.4911, 0.6607, 0.6622], ["F", "4e", 0.1843, 0.7084, 0.6405], ["F", "4e", 0.2017, 0.2236, 0.715], ["F", "4e", 0.3118, -0.002, 0.9516], ["F", "4e", 0.4816, 0.5632, 0.2054], ["F", "4e", 0.4983, 0.213, 0.5628]], "relaxed_in": "r²SCAN", "starting_structure": "a guess, made by putting other elements into another crystal's structure, and relaxing or resizing it with learned potentials"}, "ground_state": {"method": "r²SCAN", "program": "dft", "energy_above_hull_meV_per_atom": 90, "magnetic_order": "none"}, "notes_on_the_results": {"notes": ["Without the coupling, neither edge is a threefold level that lies clear of the other bands, so no split-off energy is given.", "The remaining notes are on the crystal's structure and ground state.", "The crystal's relaxation moved far from the starting structure."]}, "run_times": {"this_property": ["r²SCAN+SOC single point with band energies (28 atoms, 24 k-points, with a search for the band edges over many further k-points): 24 s on 16 vCPUs (AMD EPYC)."]}}